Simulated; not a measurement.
{"formula": "MgFe11O18", "space_group": "P1", "property": "relaxed structure and formation energy", "method": {"name": "r²SCAN+U (U = 2.5 eV on Fe)", "program": "dft", "known_error": "On oxides and halides with a U in our tests, it missed measured formation enthalpies by 0.03 eV per atom and volumes by 1% on average. Its competing phases and elements may have used any of our builds. Put on one zero, their energies agreed within 0.13 meV per atom in nine of ten, but about one magnetic run in fifty ended in another state."}, "notes": ["A learned potential took the relaxation's first steps, and DFT finished it. No distortion of lower symmetry was looked for, except any that an order of spins or orbitals brings, so the crystal may be unstable against one.", "The hull is built from a list of measured and predicted phases of these elements, in the same method. Most of those were relaxed by a learned potential and then loosely by DFT, which in a few left the potential's cell as it was.", "The energies of the metals with a U, and of O₂, F₂ and Cl₂, each have a shift that is fitted to measured formation enthalpies.", "A label such as Fe1 counts that element's sites, in the structure's order.", "The formation energy is relative to hcp Mg, Fe's fitted energy and O₂'s fitted energy.", "In our tests on oxides, the gap in r²SCAN with a U missed measured ones by 0.5 eV on average, and was about as often too wide as too narrow.", "r²SCAN+U can choose the wrong magnetic order, or give one to a crystal that really has none."], "caution": "Some of these results are doubtful; see the notes after them.", "structure": {"cell": {"a": 5.435, "b": 7.393, "c": 8.757, "alpha": 113.16, "beta": 105.23, "gamma": 95.92}, "sites": [["Mg", "1a", -0.0006, -0.0001, 0.0012], ["Fe", "1a", 0.2483, 0.8765, 0.3358], ["Fe", "1a", 0.2423, 0.3733, 0.3299], ["Fe", "1a", 0.3247, 0.832, 0.6662], ["Fe", "1a", 0.3252, 0.3314, 0.6641], ["Fe", "1a", 0.5708, 0.7136, 0.9989], ["Fe", "1a", 0.5758, 0.2027, 0.0005], ["Fe", "1a", 0.6652, 0.6664, 0.3336], ["Fe", "1a", 0.6672, 0.1693, 0.3342], ["Fe", "1a", 0.9099, 0.0433, 0.6693], ["Fe", "1a", 0.9057, 0.5467, 0.6672], ["Fe", "1a", 0.9884, 0.5062, 0.0021], ["O", "1a", 0.0141, 0.837, 0.7608], ["O", "1a", 0.0173, 0.8365, 0.4604], ["O", "1a", 0.2213, 0.5384, 0.5652], ["O", "1a", 0.212, 0.5423, 0.8744], ["O", "1a", 0.2511, 0.5669, 0.23], ["O", "1a", 0.3228, 0.1439, 0.7698], ["O", "1a", 0.3514, 0.1685, 0.4352], ["O", "1a", 0.3637, 0.1756, 0.1358], ["O", "1a", 0.5525, 0.8744, 0.5366], ["O", "1a", 0.5569, 0.8735, 0.2317], ["O", "1a", 0.5794, 0.9032, 0.8973], ["O", "1a", 0.6582, 0.4783, 0.4372], ["O", "1a", 0.6859, 0.4986, 0.0988], ["O", "1a", 0.6767, 0.508, 0.796], ["O", "1a", 0.889, 0.2226, 0.9017], ["O", "1a", 0.8926, 0.2054, 0.2057], ["O", "1a", 0.9152, 0.2358, 0.5668], ["O", "1a", 0.9877, 0.7921, 0.1021]], "relaxed_in": "r²SCAN+U (U = 2.5 eV on Fe)", "before_relaxation": {"source": "a calculated one from the Alexandria database", "space_group": "P1", "cell": {"a": 5.505, "b": 7.529, "c": 8.89, "alpha": 113.21, "beta": 105.54, "gamma": 95.44}, "sites": [["Mg", "1a", 0, 0, 0], ["Fe", "1a", 0.2439, 0.8746, 0.331], ["Fe", "1a", 0.2474, 0.3718, 0.3304], ["Fe", "1a", 0.3236, 0.8345, 0.6671], ["Fe", "1a", 0.326, 0.3353, 0.6673], ["Fe", "1a", 0.5835, 0.7119, 0.9999], ["Fe", "1a", 0.586, 0.2059, 0.0017], ["Fe", "1a", 0.6599, 0.6691, 0.3331], ["Fe", "1a", 0.6632, 0.1704, 0.3329], ["Fe", "1a", 0.9118, 0.0422, 0.6695], ["Fe", "1a", 0.9139, 0.5453, 0.6671], ["Fe", "1a", 0.9931, 0.5031, 0.0004], ["O", "1a", 0.0162, 0.8345, 0.76], ["O", "1a", 0.0173, 0.8397, 0.4627], ["O", "1a", 0.2205, 0.5377, 0.5631], ["O", "1a", 0.2222, 0.5423, 0.869], ["O", "1a", 0.2515, 0.5695, 0.233], ["O", "1a", 0.3214, 0.1426, 0.7697], ["O", "1a", 0.3524, 0.1709, 0.4348], ["O", "1a", 0.3643, 0.1768, 0.1358], ["O", "1a", 0.5524, 0.8745, 0.5353], ["O", "1a", 0.5535, 0.8733, 0.2315], ["O", "1a", 0.5779, 0.9031, 0.8977], ["O", "1a", 0.656, 0.4777, 0.4374], ["O", "1a", 0.6812, 0.502, 0.1002], ["O", "1a", 0.6841, 0.5066, 0.797], ["O", "1a", 0.8842, 0.2104, 0.8981], ["O", "1a", 0.89, 0.2088, 0.2049], ["O", "1a", 0.9177, 0.2369, 0.567], ["O", "1a", 0.9867, 0.8016, 0.1028]]}}, "values": {"formation_energy_eV_per_atom": -1.743, "energy_above_hull_meV_per_atom": 27, "band_gap_eV": 0.14, "density_g_per_cm3": 5.07, "volume_Å3_per_atom": 10.12, "magnetic_order": "ferrimagnetic", "kind_of_order_is_decided_in_this_method": true, "net_moment_μB_per_formula_unit": 4.0, "dimensions_of_bonding": 3, "is_polar": true, "nearest_neighbours_Å": {"Fe–O": 1.88, "Mg–O": 2.0}, "neighbours": {"Mg": "6 O at 2.00 to 2.21 Å [MgO₆ octahedron, uneven bonds, angles 78 to 104°]", "Fe1, Fe2, Fe3, Fe4, Fe5, Fe6, Fe7, Fe8, Fe9 and Fe10": "6 O at 1.91 to 2.18 Å [FeO₆ octahedron, uneven bonds, angles 73 to 105°]", "Fe11": "6 O at 1.88 to 2.13 Å [FeO₆ octahedron, uneven bonds, angles 79 to 101°]", "O1, O8, O15, O16 and O18": "3 Fe at 1.88 to 2.13 Å and 1 Mg at 2.00 to 2.21 Å", "O2, O3, O4, O5, O6, O7, O9, O10, O12, O13, O14 and O17": "4 Fe at 1.92 to 2.18 Å", "O11": "3 Fe (1 at 1.94, 1 at 1.96 and 1 at 2.04 Å) and 1 Mg at 2.15 Å"}, "shortest_distances_of_other_pairs_Å": {"Fe–Fe": 2.87, "Mg–Fe": 2.87}, "lowest_mixture_of_other_formulas": [{"formula": "Fe2O3", "space_group": "R-3c", "share_of_atoms": 0.75, "formation_energy_eV_per_atom": -1.703, "structure_is_from": "the Materials Project"}, {"formula": "MgFe2O4", "space_group": "P4_122", "share_of_atoms": 0.233, "formation_energy_eV_per_atom": -2.111, "structure_is_from": "the Materials Project"}, {"formula": "O2", "share_of_atoms": 0.017}], "energy_above_that_mixture_meV_per_atom": 27}, "notes_on_the_results": {"notes": ["Through its 6 O, Mg shares a face with 1 Fe, edges with 3 Fe, and corners with 9 Fe. Through its 6 O, each Fe shares faces with 0 to 1 Mg and 0 to 1 Fe, edges with 0 to 1 Mg and 2 to 3 Fe, and corners with 0 to 2 Mg and 7 to 9 Fe (Fe–O–Fe 119 to 135°).", "No other structure of this formula was found to lie lower.", "Occupations of the d shells' natural orbitals, out of 1 for each spin, with U = 2.5 eV on Fe: Fe1, majority 1.00 × 2, 0.99, 0.98 × 2 and minority 0.27, 0.26, 0.11, 0.10 × 2; Fe2, majority 1.00 × 2, 0.99 × 2, 0.98 and minority 0.26 × 2, 0.11 × 2, 0.10; Fe3, majority 1.00 × 3, 0.99, 0.98 and minority 0.27, 0.26, 0.10 × 3; Fe4, majority 1.00 × 3, 0.99 × 2 and minority 0.27, 0.25, 0.11, 0.10 × 2. Other sites are left out.", "The electrons with a U may settle in several states, and this is the lowest that a search found in this cell.", "Whether the band gap is direct is left open, since the calculated cell is nearly 3 copies of a smaller one, whose bands it folds together."]}, "run_times": {"relaxation_and_ground_state": ["The learned potential PET-OMat, first guess at the structure, which DFT may not use (30 atoms): 7 s on 4 vCPUs (Intel Xeon).", "r²SCAN+U single point, 58 runs: from 14 s (30 atoms, 24 k-points, spin-polarised, light settings) to 3.1 min (30 atoms, 324 k-points, spin-polarised) on 16 vCPUs (AMD EPYC), summing to 50 min.", "r²SCAN+U search for the lowest filling of the orbitals, 2 runs (30 atoms, 12 k-points, spin-polarised, light settings): 51 s to 5.4 min each on 4 vCPUs (AMD EPYC).", "r²SCAN+U relaxation, 2 runs (30 atoms, 140 k-points, spin-polarised): 3.4 min (7 steps) and 4.5 min (16 steps) on 16 vCPUs (AMD EPYC).", "r²SCAN+U single point with band energies, 3 runs (30 atoms, 140 k-points, spin-polarised): from 79 s (bands at 30 k-points) to 3.2 min (bands at 236 k-points) on 16 vCPUs (AMD EPYC), summing to 6.2 min.", "Together these used 17 vCPU-hours."]}}